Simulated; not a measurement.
{"formula": "LiMgCoF6", "space_group": "P4_2nm", "property": "effective masses", "method": {"name": "r²SCAN+U without spin–orbit coupling or phonons, as the bare bands' conductivity masses, averaged over each edge's carriers at 300 K", "program": "The DFT code and BoltzTraP2 26.3.1"}, "notes": ["A carrier's mass is the harmonic mean over directions.", "The distance to the next band is the least at one k-point, among the states within 0.1 eV of the edge.", "The masses are averaged over magnetic domains.", "The moments are held in their order, which a real crystal may have lost at 300 K. Another order, even of nearly the same energy, can halve or double a heavy mass.", "Values are capped at 50 mₑ. A heavier mass is only rough, and the interpolation's noise can make it far too light.", "These masses can depend strongly on the U, and with the same U two codes differed by a quarter in one of our tests. Real carriers in such a crystal may hop as small polarons, which are left out.", "The remaining notes are on the crystal's structure and ground state.", "In our tests on five chlorides and bromides, the gap in r²SCAN with a U was up to 1.5 eV too narrow. We have tested no fluoride, whose gap may be several eV too narrow.", "r²SCAN+U can choose the wrong magnetic order, or give one to a crystal that really has none."], "caution": "Some of these results are doubtful; see the notes after them.", "values": {"electron_mass_mₑ": "over 50", "electron_masses_by_direction_mₑ": {"in the ab plane": 48, "along c": "over 50"}, "electron_density_of_states_mass_mₑ": 30, "effective_density_of_conduction_states_at_300_K_per_cm3": 4.2e+21, "distance_to_the_next_conduction_band_of_its_spin_eV": 0.0, "hole_mass_mₑ": 31, "hole_masses_by_direction_mₑ": {"in the ab plane": "over 50", "along c": 16}, "hole_density_of_states_mass_mₑ": 17, "effective_density_of_valence_states_at_300_K_per_cm3": 1.8e+21, "distance_to_the_next_valence_band_of_its_spin_eV": 0.0}, "structure": {"cell": {"a": 4.579, "c": 9.088}, "sites": [["Li", "2a", 0, 0, 0], ["Mg", "2a", 0, 0, 0.338], ["Co", "2a", 0, 0, 0.6708], ["F", "4c", 0.1946, 0.1946, 0.5083], ["F", "4c", 0.198, 0.198, 0.8311], ["F", "4c", 0.2097, 0.2097, 0.1746]], "relaxed_in": "r²SCAN+U (U = 2.3 eV on Co)", "starting_structure": "a calculated one from the Alexandria database"}, "ground_state": {"method": "r²SCAN+U", "program": "dft", "energy_above_hull_meV_per_atom": 5, "magnetic_order": "antiferromagnetic"}, "notes_on_the_results": {"notes": ["Electrons: 47.5 mₑ in the ab plane and 3100 along c, with a harmonic mean of 71. Their density-of-states mass, with all bands and valleys, is 30.4 mₑ. Two bands of one spin meet at the edge, to within 5 meV.", "Holes: 65 mₑ in the ab plane and 15.5 along c, with a harmonic mean of 31.4. Their density-of-states mass, with all bands and valleys, is 17.0 mₑ. At the edge's own wavevector, the next band of its spin lies 0.03 eV lower. Among the states within 0.1 eV of the edge, that vertical distance falls to zero.", "The magnetic cell is twice as large as the crystal's primitive cell. That folds the bands, so the next band can be the same one, brought from another wavevector."], "on_the_method": {"known_error": "We have no test on magnets or on bands as narrow as its electrons' and holes', whose masses depend strongly on the functional and the U, and whose real carriers often hop as small polarons."}}, "run_times": {"this_property": ["r²SCAN+U single point with band energies, 7 runs (36 atoms, 108 k-points, spin-polarised): from 23 s (bands at 1 k-point) to 3.5 min (bands at 160 k-points) on 16 vCPUs, summing to 16 min.", "BoltzTraP2, band interpolation and Boltzmann transport (36 atoms, 22 bands, 205 irreducible k-points): 7 s on 4 vCPUs (AMD EPYC).", "Together these used 4.3 vCPU-hours."]}}